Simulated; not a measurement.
{"formula": "ErPt2", "space_group": "Fd-3m", "property": "relaxed structure and ground state", "method": {"name": "MS2", "program": "VASP 6.6.1", "in_general": "The crystal is relaxed with density functional theory in VASP, a plane-wave PAW code, using MS2, a meta-GGA functional, with spin. DFT starts from a learned potential's guess (PET-MAD or PET-OMat) where that lies near the starting structure, and from the starting structure too where the guess goes far. A few collinear magnetic orders are tried wherever a moment survives, and the relaxation keeps the starting symmetry unless such an order lowers it. All this is at 0 K, for perfectly ordered crystals, without zero-point energy, spin–orbit coupling, a Hubbard U or long-range dispersion forces. VASP gives the energies, forces and stresses, and our own optimiser moves the atoms and the cell, with the stress corrected for the finite cutoff. In our tests, runs on one structure settled in states up to 0.17 eV per atom apart, and volumes were up to 8% too small.", "caveats": ["Holding 4f in the core can leave false steps in formation energy against La and Lu, which keep it in the valence. We haven't measured them in MS2. A frozen 4f shell overstates the lanthanides' contraction. In our r²SCAN tests against measured cells, insulators' volumes were typically 2% too large with Pr or Nd and 1 to 2% too small with Dy to Tm, against 0.5% too large with Y, La or Lu.", "Our PAW files hold the 4f electrons of Er in the core, as those of a trivalent ion, so its 4f moments and levels are left out unless a method treats that shell by name."]}, "notes": ["Er is calculated as trivalent, with its 4f electrons held in the core, so their moment and levels are left out.", "Holding 4f in the core can leave false steps in formation energy against La and Lu, which keep it in the valence. We haven't measured them in MS2. A frozen 4f shell overstates the lanthanides' contraction. In our r²SCAN tests against measured cells, insulators' volumes were typically 2% too large with Pr or Nd and 1 to 2% too small with Dy to Tm, against 0.5% too large with Y, La or Lu."], "values": {"volume_Å3_per_atom": 17.86, "density_g_per_cm3": 17.28, "formation_energy_eV_per_atom": -1.12, "band_gap_eV": 0.0, "magnetic_order_without_4f_moments": "none"}, "structure": {"origin_choice": 2, "cell": {"a": 7.54}, "sites": [["Er", "8a", 0.125, 0.125, 0.125], ["Pt", "16d", 0.5, 0.5, 0.5]], "relaxed_in": "MS2", "starting_structure": "a measured one from the Crystallography Open Database", "before_relaxation": {"space_group": "Fd-3m", "origin_choice": 2, "cell": {"a": 7.575}, "sites": [["Er", "8a", 0.125, 0.125, 0.125], ["Pt", "16d", 0.5, 0.5, 0.5]]}}, "measured": ["Measured at an unlisted temperature: a = 7.575 Å (Transactions of the Metallurgical Society of AIME 236, 1509, 1966; COD 1524291). The relaxed volume is 1.4% smaller."], "notes_on_the_results": {"notes": ["Relaxed ErPt₂: space group Fd-3m, 6 atoms in the primitive cell, 17.86 Å³ per atom, 17.28 g/cm³", "Neighbours: Er has 12 Pt at 3.13 Å and 4 Er at 3.26 Å. Pt has 6 Pt at 2.67 Å and 6 Er at 3.13 Å [icosahedron].", "Formation energy: −1.120 eV per atom, from hcp Er (space group P6_3/mmc) and fcc Pt (space group Fm-3m).", "Magnetism: no moments. No lower state came from starting with parallel spins. Er's 4f moment is left out, since its 4f electrons are held in the core.", "Band gap (MS2): none, so it is a metal. The density of states at the Fermi level, averaged over about 0.1 eV, is 0.56 per eV per atom."]}, "run_times": {"this_calculation": ["VASP, MS2 single point, 4 runs (6 atoms): from 43 s (6×6×6 k-mesh, light settings) to 2.5 min (6×6×6 k-mesh, spin-polarised, light settings) on 4 vCPUs, summing to 5.5 min.", "The learned potential PET-OMat, finite-difference Hessian to precondition DFT's relaxation (6 atoms): 7 s on 4 vCPUs (AMD EPYC).", "VASP, MS2 relaxation (6 atoms, 6×6×6 k-mesh, 3 steps): 2.7 min on 4 vCPUs (Intel Xeon).", "VASP, MS2 single point with band energies (6 atoms, 432 k-points, bands at 45 k-points): 3.0 min on 4 vCPUs (AMD EPYC).", "Together these used 45 vCPU-minutes."]}}